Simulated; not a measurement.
{"formula": "C2H5O5P", "space_group": "P2_12_12_1", "property": "band gap", "method": {"name": "HSE06, without phonons or spin–orbit coupling, but for the values that name the coupling", "program": "dft", "known_error": "In our tests on crystals of molecules or rare-gas atoms, HSE06's gap was 2 to 4.6 eV narrower than our G₀W₀'s and 3.8 narrower than one measured band gap, though 0.3 above one edge of absorption."}, "notes": ["HSE06's band edges were sought on its k-mesh, at points where the ground state's bands lie at or near their edges, and where its own levels pointed to a narrower gap. So a place that symmetry doesn't fix is usually taken from those bands, and is only rough.", "Coordinates of k are in the reciprocal axes of the conventional cell."], "values": {"band_gap_eV": 7.25, "gap_type": "indirect", "valence_top_at": "near k = (0, 0.33, 0)", "conduction_bottom_at": "zone-boundary point k = (0, 0, 0.5)", "least_direct_gap_eV": 7.29, "least_direct_gap_at": "near k = (0.2, 0, 0.33)", "band_gap_with_spin_orbit_eV": 7.25}, "structure": {"cell": {"a": 5.867, "b": 7.577, "c": 10.268}, "sites": [["C", "4a", 0.1641, 0.2501, 0.1057], ["C", "4a", 0.1626, 0.3262, 0.2407], ["H", "4a", -0.0008, 0.2956, 0.287], ["H", "4a", 0.126, 0.1184, 0.7779], ["H", "4a", 0.1426, 0.5349, 0.9873], ["H", "4a", 0.1598, 0.0326, 0.0104], ["H", "4a", 0.1813, 0.4694, 0.2367], ["P", "4a", 0.1187, 0.7641, 0.845], ["O", "4a", 0.1116, 0.2316, 0.7258], ["O", "4a", 0.1323, 0.6685, 0.9781], ["O", "4a", 0.1457, 0.9585, 0.8702], ["O", "4a", 0.1638, 0.3387, 0.0054], ["O", "4a", 0.1641, 0.0779, 0.1036]], "relaxed_in": "r²SCAN+rVV10", "starting_structure": "a measured one from the Crystallography Open Database"}, "ground_state": {"method": "r²SCAN+rVV10", "program": "dft", "energy_above_hull_meV_per_atom": 110, "band_gap_eV": 5.87, "magnetic_order": "none"}, "notes_on_the_results": {"notes": ["Spin–orbit coupling doesn't change the gap in r²SCAN on this structure, and so is taken not to change HSE06's.", "The remaining notes are on the crystal's structure and ground state.", "Its volume ends 6% smaller than in the measured structure from which it began. The calculation leaves out thermal and zero-point expansion."]}, "run_times": {"this_property": ["HSE06 single point with band energies (52 atoms, 18 k-points, bands at 8 k-points): 38 s on 16 vCPUs (AMD EPYC).", "r²SCAN single point (52 atoms, 24 k-points): 32 s on 4 vCPUs (Intel Xeon).", "r²SCAN single point (52 atoms, 90 k-points): 17 s on 16 vCPUs (AMD EPYC).", "r²SCAN single point with band energies, 2 runs (52 atoms, 24 k-points): 18 s (bands at 38 k-points) and 29 s (bands at 59 k-points) on 16 vCPUs.", "r²SCAN+SOC single point with band energies (52 atoms, 24 k-points, with a search for the band edges over many further k-points): 99 s on 16 vCPUs (AMD EPYC).", "Together these used 56 vCPU-minutes.", "Of these, the runs added for a study of the band edges with spin–orbit coupling (methods run: r²SCAN, r²SCAN+SOC) used 46 vCPU-minutes.", "A calculation may also rest on runs that weren't added for it."]}}